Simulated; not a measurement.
{"step": "CH2C* → CH2* + C*", "face": "MnP-type RhSi(011)", "about": "Part of a network of reactions for the thermal atomic layer deposition of RhSi on itself. The slab was cut from the crystal at rev-vdW-DF2's lattice (a = 5.570, b = 3.107, c = 6.393 Å), and is 7.0 Å thick, with its lowest 50% of atoms held and Si outermost. In rev-vdW-DF2 it had the lowest surface energy of 38 endings of 9 low-index faces that aren't polar, each in its smallest cell, at chemical potentials midway between those of the film's equilibria with its two neighbouring solids. In rev-vdW-DF2's tests of this slab with Cl, CO and an adatom, a finer k-mesh than the energies' moved an energy of adsorption by up to 0.02 eV (1.2%), and more held layers by 0.05 eV (3.8%), where the percentages are of those energies' mean size. The film is taken to be this form of the crystal, though it may grow in another, or be amorphous.", "method": "Plane-wave PAW DFT in our DFT code. rev-vdW-DF2 made the structures and vibrations, from starts that learned potentials proposed, and r²SCAN+rVV10, optB88-vdW and RPBE are single points on those structures. optB88-vdW is close kin to rev-vdW-DF2, so their agreement shows little, and RPBE has no dispersion, so it binds large fragments too weakly. A star marks what is adsorbed. Each fragment is alone in its cell on a clean face, where a film that grows is crowded and rough. Energies are electronic, with no zero-point energy unless they say so. The slab is Rh48Si48, with its lowest 48 atoms held, in a cell of 1.58 nm² by 22.5 Å, with a dipole correction. Its k-mesh is 2×2 shifted for structures and 2×2 shifted for energies, which are extrapolated from a Gaussian smearing of 0.2 eV. Each energy had a search for lower electronic states. rev-vdW-DF2's also tested for a magnet, and the other methods have spin only where it found one. Wavenumbers are with the slab held still, so by the reduced mass the stretch of a bond to one of its atoms is too low, by up to about half where that atom is much the lighter. Reactants and products are each at their lowest found, and apart, from runs that aren't among those timed here. Atoms count as bonded within 1.22 times the sum of their covalent radii plus 0.1 Å, and hollows of different stacking aren't told apart.", "search": "The learned potential PET-MAD began 18 scans and 40 guesses with the bonds half made, and refined the lowest, which it also tried at 24 other places. Another learned potential climbed from 32 copies of the lowest tops. DFT tried 4 of the lowest paths, and a lower one may exist. Moves between sites and conformers are taken to be faster than the step. One calculator jumped between all these structures, which is the likely cause of any warning on its trajectory's energy.", "known_errors": ["Against 15 barriers of small molecules on Ru, Rh, Ir and NiAl, derived from measurements (three are those of functionals that match molecular beams, one of them RPBE), the mean absolute error was 0.41 eV (46% of the mean size) in rev-vdW-DF2, 0.50 (55%) in r²SCAN+rVV10, 0.35 (39%) in optB88-vdW and 0.16 (18%) in RPBE. On average rev-vdW-DF2 put the 7 from the gas 0.56 eV (77%) too low, the 5 splittings on the surface 0.29 eV (31%) too low and the 3 recombinations 0.28 eV (22%) too high. In rev-vdW-DF2, 29 differences between them of over 0.2 eV (0.87 on average) were 58% off, and 86% had the right sign. So rev-vdW-DF2 missed our pass mark (0.2 eV and 25%, with differences under 50% off and 85% right in sign). RPBE met it. Trends between faces are barely tested. No measured case had a halogen, a precursor or a large ligand, or was on Mo or a silicide.", "A random 162 steps were searched again on PET-MAD alone, about three times as hard and from another seed. In rev-vdW-DF2 its top was over 0.1 eV lower (about 14% of a typical barrier) in 24, and that much higher in 11. Only 10 of the lower ones were converged saddles that lead to the products, and those were at most 0.5 eV lower.", "As a test of the program alone, VASP made r²SCAN+rVV10 single points on the same structures for 1099 steps of smaller fragments without spin. Its barriers differed from our DFT code's by a mean 0.004 eV (0.6% of their mean size), and by at most 0.03."], "outcome": "The top is a saddle that was converged on DFT's forces, with a negative curvature along its mode. DFT relaxations from its two sides gave the structures before and after it. Those could stop at 0.05 eV/Å, so either may be a shelf and no true minimum.", "top_above_the_reactants_eV": {"rev-vdW-DF2": 2.07, "r²SCAN+rVV10": 2.27, "optB88-vdW": 2.05, "RPBE": 2.25, "range": "0.22 eV, 10% of their mean size (0.22 eV without RPBE)"}, "reaction_energy_eV": {"rev-vdW-DF2": 1.02, "r²SCAN+rVV10": 1.04, "optB88-vdW": 0.97, "RPBE": 1.07, "range": "0.10 eV, 10% of their mean size (0.07 eV without RPBE)", "signs": "agree"}, "rates": {"about": "By transition-state theory, at kT/h over the highest in free energy of the top and the two sides, with no tunnelling, diffusion or count of equivalent paths. Where two fragments meet, a constant is per site, and is to be multiplied by both coverages. The adsorbate's atoms vibrate harmonically on a rigid slab, with imaginary modes and those under 50 cm⁻¹ raised to that, which understates the entropy of what is loosely bound.", "°C": [200, 300, 400], "forward": {"rev-vdW-DF2_zero_point_change_to_the_top_eV": -0.08, "rev-vdW-DF2_prefactor_over_the_top_at_300_°C_per_s": "1.2e+13", "log10_rate_constant_per_s": {"rev-vdW-DF2": [-8.3, -4.5, -1.8], "r²SCAN+rVV10": [-10.3, -6.2, -3.3], "optB88-vdW": [-8.1, -4.3, -1.7], "RPBE": [-10.2, -6.0, -3.1], "range": [2.2, 1.9, 1.6], "range_without_RPBE": [2.2, 1.9, 1.6]}}, "backward": {"rev-vdW-DF2_zero_point_change_to_the_top_eV": -0.03, "rev-vdW-DF2_prefactor_over_the_top_at_300_°C_per_s": "7.8e+12", "log10_rate_constant_per_s": {"rev-vdW-DF2": [2.0, 3.9, 5.3], "r²SCAN+rVV10": [0.1, 2.4, 4.0], "optB88-vdW": [1.6, 3.6, 5.0], "RPBE": [0.6, 2.8, 4.3], "range": [1.9, 1.5, 1.3], "range_without_RPBE": [1.9, 1.5, 1.3]}}}, "in_rev-vdW-DF2": {"apart": {"CH2C*": "C to 2 Rh and 2 Si; C to 1 Si", "CH2*": "C to 1 Rh and 1 Si", "C*": "C to 2 Rh and 2 Si"}, "along_the_path": {"before": {"eV_against_the_top_on_the_structures_mesh": -1.34, "parting_C1–C2_Å": 1.42, "bonded": "C to 1 Rh and 2 Si; C to 1 Rh"}, "top": {"eV_against_the_top_on_the_structures_mesh": 0.0, "parting_C1–C2_Å": 2.15, "bonded": "C to 2 Rh and 2 Si; C to 2 Rh"}, "after": {"eV_against_the_top_on_the_structures_mesh": -0.19, "parting_C1–C2_Å": 2.8, "bonded": "C to 2 Rh and 2 Si; C to 2 Rh"}}, "at_the_top": {"bonds_to_the_slab_Å": {"C1–Si(s)": [1.88, 1.91], "C1–Rh(s)": [2.19, 2.33], "C2–Rh(s)": [2.11, 2.22]}, "own_bonds_Å": {"C2–H3": 1.09, "C2–H4": 1.1}, "bader_charge_e": -1.64, "bader_charges_e": {"C1": -1.49, "C2": -0.25, "H3": 0.05, "H4": 0.05}, "work_function_eV": {"clean": 4.84, "with_it": 4.83}, "d_band_centre_of_the_bonded_atoms_when_clean_eV": -2.06, "largest_move_of_a_slab_atom_Å": 0.32, "wavenumbers_cm-1": "374i 170 279 442 490 647 700 846 878 1331 2971 3079", "structure_Å": "C1 0.00 0.00 0.92; C2 -1.78 1.21 0.94; H3 -1.35 2.00 1.57; H4 -2.30 0.43 1.52; Rh(s) -0.82 0.87 -0.91; Rh(s) 1.21 -1.16 -0.70; Si(s) 1.38 1.11 0.23; Si(s) -0.95 -1.50 0.30; Rh(s) -3.38 1.85 -0.46"}}, "run_times": ["a search for a fragment's poses with the learned potential PET-MAD (100 atoms): 212 s on 16 vCPUs (AMD EPYC).", "a search for a step's saddles with the learned potential PET-MAD (100 atoms): 909 s on 16 vCPUs (AMD EPYC).", "rev-vdW-DF2 search for a saddle and its ends in our DFT code, with the learned potential PET-MAD choosing the steps, 2 runs (100 atoms): 507 to 651 s each on 16 vCPUs (AMD EPYC).", "rev-vdW-DF2 relaxation of a slab in our DFT code (96 atoms): 34 s on 16 vCPUs (AMD EPYC).", "rev-vdW-DF2 single point on a slab in our DFT code, with a search for lower electronic states, 3 runs (96 to 100 atoms): 20 to 224 s each on 16 vCPUs (AMD EPYC).", "r²SCAN+rVV10 single point on a slab in our DFT code, with a search for lower electronic states, 2 runs (96 to 100 atoms): 98 to 181 s each on 16 vCPUs (AMD EPYC).", "optB88-vdW single point on a slab in our DFT code, with a search for lower electronic states, 2 runs (96 to 100 atoms): 31 to 34 s each on 16 vCPUs (AMD EPYC).", "RPBE single point on a slab in our DFT code, with a search for lower electronic states, 2 runs (96 to 100 atoms): 19 to 25 s each on 16 vCPUs (AMD EPYC).", "searches for saddles and their ends with a learned potential, and not DFT (100 atoms): 28 s on one shared H100.", "rev-vdW-DF2 force constants of an adsorbate by finite differences in our DFT code (100 atoms): 421 s on 16 vCPUs (AMD EPYC)."]}